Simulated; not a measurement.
{"formula": "K2TaBr2Cl4", "space_group": "C2/m", "property": "magnetic ground state among collinear orders", "method": {"name": "r²SCAN+rVV10", "program": "dft", "known_error": "On insulators without a U in our tests, it told rightly whether a magnet has a net moment or is an antiferromagnet in 124 of 135, missed measured ordered moments by 0.4 μB on average, and gave an order to 9 of 22 that really have none. Its competing phases and elements may have used any of our builds. Put on one zero, their energies agreed within 0.13 meV per atom in nine of ten, but about one magnetic run in fifty ended in another state."}, "notes": ["The moments are spins alone, and a site's is that within a sphere whose radius is about 0.4 of its atom's shortest bond. That holds only a third to three quarters of a 4d or 5d ion's spin.", "The values with spin–orbit coupling rest on a further run, with no atom moved and the spins started along c. All the others leave it out.", "Without a U, the gap in r²SCAN+rVV10 of a compound with moments on an open d shell can be several times too narrow.", "The magnetic orders were compared without spin–orbit coupling, which is strong on Ta, and can change which is lowest."], "caution": "Some of these results are doubtful; see the notes after them.", "values": {"magnetic_order": "antiferromagnetic", "kind_of_order_is_decided_in_this_method": false, "net_moment_μB_per_formula_unit": 0.0, "site_moments_μB": {"Ta": [0.54, -0.54]}, "with_spin_orbit": {"sizes_of_spin_moments_μB": {"Ta": 0.53}}, "without_it_on_the_same_k_points": {"sizes_of_spin_moments_μB": {"Ta": 0.54}}, "list_of_orders": [{"order": "the ground state's order (spins opposed in all of the Ta–Ta pairs at 6.89 Å, all at 7.05 Å and half at 7.16 Å)", "energy_meV_per_magnetic_atom": -0.8}, {"order": "spins opposed in all of the Ta–Ta pairs at 6.89 Å, none at 7.05 Å and half at 7.16 Å", "energy_meV_per_magnetic_atom": -0.6}, {"order": "spins opposed in none of the Ta–Ta pairs at 6.89 Å, all at 7.05 Å and half at 7.16 Å", "energy_meV_per_magnetic_atom": -0.6}, {"order": "parallel spins", "energy_meV_per_magnetic_atom": 0}]}, "structure": {"cell": {"a": 12.536, "b": 6.887, "c": 7.053, "beta": 124.15}, "sites": [["K", "4i", 0.2496, 0, 0.7731], ["Ta", "2a", 0, 0, 0], ["Br", "4i", 0.2468, 0, 0.3001], ["Cl", "8j", 0.0258, 0.243, 0.7849]], "relaxed_in": "r²SCAN+rVV10", "starting_structure": "a calculated one from the Alexandria database"}, "ground_state": {"method": "r²SCAN+rVV10", "program": "dft", "energy_above_hull_meV_per_atom": 17}, "notes_on_the_results": {"notes": ["By their coarse meshes of k-points, the list's energies can be several meV off.", "The magnetic order is undecided, since the lowest states are too close to rank with confidence. One of them has a net moment of 1.0 μB per formula unit, and the values are for another. Spins are opposed in all of the Ta–Ta pairs at 6.89 Å and in all at 7.05 Å. The spins form alternating (1 1 −1) layers, 4.9 Å apart. With its spins parallel, the net moment is 1.00 μB per formula unit, which counts the spin outside the spheres too.", "This is the lowest state found from seven collinear starts. The list's distances and energies, per Ta, are from rougher runs with fewer k-points, on the structure relaxed from parallel spins. With the full k-points, and relaxed only where that promised a gain, this state lies 0.7 meV per Ta below parallel spins. Relaxing this order promised next to no gain, so its structure is the one to which the parallel start relaxed. The gap depends on the order: in r²SCAN+rVV10 and on the same k-points, another state, with a net moment of 1.0 μB per formula unit, has no gap. The list leaves out further states, from +0.3 up. In the list, the state at 0 is a metal."]}}